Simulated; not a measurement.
{"formula": "Zr(HPO4)2·H2O", "space_group": "P2_1/c", "property": "point defect", "of": {"defect": "O vacancy", "site_is_one_of": [["O", "4e", 0.0504, 0.0251, 0.4017], ["O", "4e", 0.1025, 0.238, 0.2211], ["O", "4e", 0.1149, 0.1637, 0.0686], ["O", "4e", 0.1405, 0.5631, 0.406], ["O", "4e", 0.2642, 0.7258, 0.766], ["O", "4e", 0.3274, 0.5835, 0.0625], ["O", "4e", 0.3785, 0.1633, 0.4091], ["O", "4e", 0.4324, 0.038, 0.0723], ["O", "4e", 0.482, 0.2466, 0.7896]]}, "method": {"name": "DD-RSH-CAM supercell at one k-point, with the atoms held where r²SCAN+rVV10 left them after a search in PBEsol, and corrected for its size", "program": "VASP 6.6.1, with our DFT code for the band gap and the permittivities, and pydefect 0.10.1 for the correction", "known_error": "Seven anion vacancies' levels were 0.2 eV from measured ones on average."}, "notes": ["VASP then ran DD-RSH-CAM on one of the defect's structures and on the perfect cell, with the atoms held. Those are the states that were stable in r²SCAN or might become so, and the hybrid hasn't tested any other charge. The valence-band top is the perfect cell's highest level, moved by r²SCAN's step from its k-point to the true top, and the gap of 9.7 eV is DD-RSH-CAM's by our DFT code. DD-RSH-CAM's share of exact exchange falls from 100% at short range to 36% at long range, which is the inverse of the crystal's electronic permittivity, and is half way between at 0.4 Å. Where a band edge is made of d levels whose shell isn't full, DD-RSH-CAM's gap can be far too wide: by 1 to 3 eV in the monoxides from MnO to NiO (Liu et al., 2020, J. Phys.: Condens. Matter 32, 015502). In our tests it is 0.7 eV too wide in TiO₂, whose shell is empty, and in LiCoO₂, whose cobalt has no moment, it is 6.5 eV where HSE06 gives 4.2.", "The remaining notes are on the crystal's structure and ground state.", "The gap in r²SCAN+rVV10 is typically 20 to 30% too narrow, by our tests."], "caution": "Some of these results are doubtful; see the notes after them.", "structure": {"cell": {"a": 8.9, "b": 5.168, "c": 16.02, "beta": 111.43}, "sites": [["Zr", "4e", 0.24, 0.2455, 0.487], ["H", "4e", 0.1635, 0.0747, 0.2412], ["H", "4e", 0.2012, 0.6153, 0.2521], ["H", "4e", 0.3114, 0.7207, 0.831], ["H", "4e", 0.4251, 0.7374, 0.7307], ["P", "4e", -0.0044, 0.7452, 0.3827], ["P", "4e", 0.4718, 0.7393, 0.6067], ["O", "4e", 0.0504, 0.0251, 0.4017], ["O", "4e", 0.1025, 0.238, 0.2211], ["O", "4e", 0.1149, 0.1637, 0.0686], ["O", "4e", 0.1405, 0.5631, 0.406], ["O", "4e", 0.2642, 0.7258, 0.766], ["O", "4e", 0.3274, 0.5835, 0.0625], ["O", "4e", 0.3785, 0.1633, 0.4091], ["O", "4e", 0.4324, 0.038, 0.0723], ["O", "4e", 0.482, 0.2466, 0.7896]], "relaxed_in": "r²SCAN+rVV10", "starting_structure": "a calculated one from the Materials Project"}, "values": {"host_band_gap_eV": 9.69, "stable_charges": [0], "further_charges_may_be_stable": true, "transition_levels": []}, "ground_state": {"method": "r²SCAN+rVV10", "program": "our DFT code", "energy_above_hull_meV_per_atom": 0, "magnetic_order": "none"}, "notes_on_the_results": {"notes": ["The perfect crystal gains by a distortion that a defect or a carrier set off in another calculation, so it is probably unstable at 0 K, and these numbers are for the undistorted form.", "Charges from +2 to 0 were calculated, in a supercell of 128 atoms whose images lie 10.3 Å apart. There, at one mean-value k-point, away from Γ, VASP relaxed eight defect structures with PBEsol, and then, with r²SCAN+rVV10, the best at each charge that the defect held. A relaxation stops, often at its first step in the second functional, once it is predicted to gain under 4 meV more in the first or 8 meV in the second, and that gain is counted. One that runs out of steps may have up to 50 meV left. The size correction (after Kumagai and Oba) uses a static permittivity of 5.5 to 8.4 by axis. Of the nine sites that O has, only three were calculated.", "The defect is neutral at every Fermi level, with no level found in the gap. No positive state was found to be stable in the gap. No negative state was found to be stable in the gap.", "Counting from the valence-band top, the study from r²SCAN+rVV10's energies, in HSE06's gap of 6.8 eV, has no level in the gap.", "At a charge of 0, its 2 nearest H (at first 0.97 Å away) move about 0.55 Å inwards.", "It didn't settle on every site, so a lower one may have been missed. No run was made at a negative charge, since the search stops where PBEsol shows no level of the defect's own for more electrons, so such a state isn't ruled out.", "The remaining notes are on the crystal's structure and ground state.", "Learned potentials relaxed some other structures of this formula and put them higher, and DFT didn't calculate them, so one may still be lower."]}, "run_times": {"this_property": ["Our DFT code, r²SCAN DFPT permittivity and Born charges with their ground state (64 atoms, 18 k-points, further k-points of its own for the field's response): 30 s on 16 vCPUs (AMD EPYC).", "Our DFT code, RPA@r²SCAN dielectric matrix at one q-point with its ground state (64 atoms, 2 k-points, 2,861 empty bands, 100 eV screening cutoff): 4.5 min on 16 vCPUs (Intel Xeon).", "Our DFT code, DD-RSH-CAM single point (64 atoms, 8 k-points): 3.7 min on 16 vCPUs (Intel Xeon).", "Our DFT code, DD-RSH-CAM's screened stand-in single point with band energies (64 atoms, 8 k-points, bands at 1 k-point): 4.8 min on 16 vCPUs (Intel Xeon).", "Our DFT code, r²SCAN single point, 2 runs (64 atoms): 8 s (18 k-points) and 14 s (60 k-points) on 16 vCPUs (AMD EPYC).", "Our DFT code, r²SCAN single point with band energies, 3 runs (64 atoms): from 18 s (32 k-points, bands at 4 k-points) to 28 s (18 k-points, bands at 43 k-points) on 16 vCPUs, summing to 67 s.", "Our DFT code, HSE06 single point with band energies (64 atoms, 8 k-points, bands at 1 k-point): 7.8 min on 16 vCPUs (Intel Xeon).", "Our DFT code, r²SCAN DFPT Γ-point phonons, permittivity and Born charges with their ground state (64 atoms, 18 k-points, further k-points of its own for the field's response): 2.4 min on 16 vCPUs (AMD EPYC).", "pydefect, finite-size charge corrections, 3 runs: 2 s each on 4 vCPUs (AMD EPYC), summing to 6 s.", "Its runs, timed or not, include those on the perfect crystal, and the semilocal search for the defect's structures."]}}